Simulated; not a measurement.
{"material": "amorphous Ge₂₆Se₇₄", "family": "infrared chalcogenide glasses", "design": {"base": "Se", "second": "Ge", "second_percent": 26, "third": null, "third_percent": 0, "fourth": null, "fourth_percent": 0}, "nominal_atomic_percent": {"Ge": 26.0, "Se": 74.0}, "method": "A learned potential (a NEP) cooled 6 melts of about 100 atoms (starting temperature 1200 K) at 0.7 K/ps, under 0.3 GPa, and another, PET-MAD, annealed them. r²SCAN+rVV10 then relaxed each glass's atoms and volume at 0 K. The melts were cooled under a load, which was chosen to bring six trial glasses near their measured densities. So fast a quench leaves more disorder than a real glass has, and the composition may really crystallise or unmix. VASP then calculated the cells in r²SCAN+rVV10 at one k-point, without spin. A cell counts as relaxed if no force is over 0.15 eV/Å. A learned potential proposes how the ions follow a strain or a field, and directions in which it slides are pinned. That can leave one cell's modulus a fifth too high. The moduli are Voigt's averages, an upper bound. Neighbours are counted within 0.4 Å of the sum of their covalent radii but not across four-membered rings, and their means are over the atoms. The mean bond length averages each kind of bond's median. The formation energy is from the elements' crystals and molecules, whose runs had their own cutoff and k-meshes, with no correction. The electrons' responses are plain r²SCAN's. The spectrum is of independent electrons on a finer mesh, with the empty bands raised by HSE06's shift. Tauc's line is fitted where α is 100,000 to 400,000 per cm. The index is at 1550 nm, from that spectrum alone. The index leaves out the defects' absorption, below the Tauc gap or under 0.25 eV in r²SCAN. A nearly gapless cell's index can be a fifth from the others'.", "check_against_measurements": {"summary": "Against measurements on chalcogenide films and glasses, this method's mean error, and its root-mean-square error in a change, were: density 3% low and 4% (32 cases, and 1 with no value); Young's modulus 14% low and 20% (32 cases); index 7% high and 11% (18 cases); dielectric constant κ 4% high and 24% (8 cases, and 2 with no value); Tauc gap 22% low and 29% (27 cases). Over amorphous materials of all sorts, they were 1% high and 2% for 50 bond lengths, and 1% high and 13% for 53 coordination numbers. Between like materials the Tauc gap did no better than predicting no change. There were too few cases to judge dielectric constant κ. No formation energy or thermal conductivity was compared.", "properties": {"density": {"bar": "met", "least_change_taken_as_resolved": "10%"}, "Young's modulus": {"bar": "missed, with an error in a change of 20%, against a bar of 13% and 44% for predicting no change", "least_change_taken_as_resolved": "22%"}, "refractive index": {"bar": "missed, with an error in a change of 11%, against a bar of 3.5% and 22% for predicting no change", "least_change_taken_as_resolved": "13%"}, "mean bond length": {"bar": "missed, with an error in a change of 2.7% among films, against a bar of 2% and 22% for predicting no change", "least_change_taken_as_resolved": "4%"}, "mean coordination number": {"bar": "missed, with an error in a change of 13% (15% among films), against a bar of 10% and 69% for predicting no change", "least_change_taken_as_resolved": "17%"}}, "failed": {"Tauc gap, between like materials": "an error in a change of 29%, against a bar of 9% and 24% for predicting no change"}}, "remarks": ["Tauc's line is fitted to the cells' mean r²SCAN spectrum of independent electrons, raised by that much, where α is 100,000 to 400,000 cm⁻¹."], "density_g_per_cm3": {"mean": 4.145, "standard_error": 0.024, "cells": 6}, "youngs_modulus_gpa": {"mean": 13.392, "standard_error": 0.468, "cells": 6}, "refractive_index": {"mean": 2.44, "standard_error": 0.028, "cells": 4}, "static_dielectric_constant": {"mean": 7.963, "standard_error": 0.465, "cells": 4}, "tauc_gap_ev": {"mean": 1.791, "standard_error": 0.049, "cells": 4}, "mean_coordination": {"mean": 2.52, "standard_error": 0.0, "cells": 6}, "mean_bond_length_angstrom": {"mean": 2.375, "standard_error": 0.001, "cells": 6}, "formation_energy_ev_per_atom": {"mean": -0.152, "standard_error": 0.002, "cells": 6}, "reuss_lower_bound_on_youngs_modulus_gpa": 10.385, "neighbours": {"Ge": {"Se": {"number": 4.0, "median_distance_angstrom": 2.38}}, "Se": {"Ge": {"number": 1.405, "median_distance_angstrom": 2.38}, "Se": {"number": 0.595, "median_distance_angstrom": 2.353}}}, "spectrum": {"note": "Near and below the gap it includes the defect states that so fast a quench leaves.", "photon_energy_ev": [0.8, 1.3, 1.8, 2.3, 2.8, 3.3, 3.8, 4.3, 4.8], "epsilon_2": [0.008, 0.068, 0.214, 1.156, 3.177, 5.023, 5.842, 5.128, 5.292]}, "notes_on_the_results": {"remarks": ["HSE06's highest filled and lowest empty levels at Γ, which may be a defect's, lie 2.19, 0.83, 1.76, 1.83 eV apart in the cells. It puts the six levels on each side of the gap 0.62 eV further apart, on average, than r²SCAN does.", "The cells' own indices are 2.360, 2.494, 2.454, 2.449, and those cells' mean density is 4.135 g/cm³."]}, "run_times": ["melt and quench on a learned NEP in LAMMPS, and an anneal on PET-MAD-S 1.6, 6 runs (100 atoms): 993 to 1,116 s each on 4 vCPUs (AMD EPYC).", "r²SCAN+rVV10 relaxation in VASP, 6 runs (100 atoms): 371 to 2,393 s each on 16 vCPUs (AMD EPYC, Intel Xeon).", "r²SCAN response to a field in VASP, 4 runs (100 atoms): 1,391 to 3,781 s each on 16 vCPUs (AMD EPYC, Intel Xeon).", "r²SCAN+rVV10 force constants in VASP, 4 runs (100 atoms): 448 to 1,057 s each on 16 vCPUs (AMD EPYC, Intel Xeon).", "r²SCAN+rVV10 elastic constants in VASP, 6 runs (100 atoms): 624 to 1,967 s each on 16 vCPUs (AMD EPYC, Intel Xeon).", "HSE06 levels in VASP, 4 runs (100 atoms): 123 to 212 s each on 16 vCPUs (AMD EPYC, Intel Xeon).", "r²SCAN optical spectrum in VASP, 4 runs (100 atoms): 357 to 948 s each on 16 vCPUs (AMD EPYC, Intel Xeon)."]}